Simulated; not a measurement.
{"formula": "La6Sn3N2", "space_group": "I4/mmm", "property": "electric field gradients and quadrupole couplings", "method": {"name": "r²SCAN", "program": "dft", "known_error": "In our tests on 74 crystals, 83 quadrupole couplings of various elements lay typically 10% from the measured ones, and within 25% four times in five, though small ones can be far off."}, "notes": ["The gradients are for atoms at rest. Vzz is the tensor's principal value of largest size. A coupling is the size of eQVzz/h, for the isotope's tabulated quadrupole moment Q (Stone, IAEA, INDC(NDS)-0833, 2021). A site's number counts its element's sites in the structure's order.", "Spin–orbit coupling is left out, which can move the gradients at and beside Sn. In our tests it moved some heavy elements' by next to nothing, and Bi's in Bi₂Se₃ by over half."], "caution": "Some of these results are doubtful; see the notes after them.", "structure": {"cell": {"a": 4.997, "c": 26.428}, "sites": [["La", "4e", 0, 0, 0.3054], ["La", "8g", 0, 0.5, 0.0851], ["Sn", "2a", 0, 0, 0], ["Sn", "4e", 0, 0, 0.1752], ["N", "4e", 0, 0, 0.3938]], "relaxed_in": "r²SCAN", "starting_structure": "a calculated one from the Alexandria database"}, "values": {"sites": {"La1": {"Vzz_1e21_V_per_m2": -17.0, "asymmetry": 0.0, "isotope": "139La", "quadrupole_coupling_size_MHz": 84.6, "highest_NQR_line_MHz": 18.1}, "La2": {"Vzz_1e21_V_per_m2": -14.7, "asymmetry": 0.69, "isotope": "139La", "quadrupole_coupling_size_MHz": 73.4, "highest_NQR_line_MHz": 14.9}, "Sn1": {"Vzz_1e21_V_per_m2": 0.83, "asymmetry": 0.0}, "Sn2": {"Vzz_1e21_V_per_m2": -1.28, "asymmetry": 0.0}, "N": {"Vzz_1e21_V_per_m2": -0.56, "asymmetry": 0.0, "Vzz_axis": "along c (towards a neighbouring La)", "isotope": "14N", "quadrupole_coupling_size_MHz": 0.278, "highest_NQR_line_MHz": 0.209}}}, "ground_state": {"method": "r²SCAN", "program": "dft", "energy_above_hull_meV_per_atom": 0, "magnetic_order": "none"}, "notes_on_the_results": {"notes": ["By Löwdin's projections, N's p orbital along the axis of Vzz holds 1.39 electrons, and the two across it 1.36 each on average. These counts move charge from anions to cations, so they compare only between sites with like neighbours, and to about 0.03 electron. In our tests an imbalance of under 0.2 electron followed the gradient poorly.", "At La1, La2, Sn1 and Sn2, a coarser mesh of k-points may change the gradient by up to a quarter, or by 0.04 × 10²¹ V/m² where it is small.", "The remaining notes are on the crystal's structure and ground state.", "The ground state's bands, in r²SCAN, touch or overlap only slightly, and that functional can close a real gap."]}, "run_times": {"this_property": ["r²SCAN single point with electric field gradients (11 atoms, 675 k-points): 12 s on 16 vCPUs (AMD EPYC).", "r²SCAN single point with electric field gradients (11 atoms, 288 k-points): 22 s on 4 vCPUs (AMD EPYC).", "r²SCAN single point (11 atoms, 288 k-points): 34 s on 4 vCPUs (AMD EPYC).", "Together these used 6.9 vCPU-minutes."]}}